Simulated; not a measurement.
{"formula": "Pr9Sb5O5", "space_group": "P4/n", "property": "electric field gradients and quadrupole couplings", "method": {"name": "r²SCAN+rVV10", "program": "our DFT code", "known_error": "In our tests on 74 crystals, 83 quadrupole couplings of various elements lay typically 10% from the measured ones, and within 25% four times in five, though small ones can be far off."}, "notes": ["The gradients are for atoms at rest. Vzz is the tensor's principal value of largest size. A coupling is the size of eQVzz/h, for the isotope's tabulated quadrupole moment Q (Stone, IAEA, INDC(NDS)-0833, 2021). A site's number counts its element's sites in the structure's order.", "Spin–orbit coupling is left out, which can move the gradients at and beside Sb. In our tests it moved some heavy elements' by next to nothing, and Bi's in Bi₂Se₃ by over half.", "In our tests on five metals of lanthanides with 4f in the core, each relaxed in both codes, our DFT code's and VASP's gradients at atoms other than the lanthanide and Pt differed by up to a quarter, and small ones and their asymmetries by more.", "Any hyperfine field from the 4f moments of Pr is left out.", "The remaining notes are on the crystal's structure and ground state.", "Pr is calculated as trivalent, with its 4f electrons held in the core, so their moment and levels are left out. Its PAW file is pslibrary's, regenerated with an added f projector that was set by agreement with VASP.", "The ground state's values with spin–orbit coupling are our DFT code's without it, plus the changes that VASP finds in r²SCAN, since our DFT code can't add it with our PAW files that hold 4f electrons in the core."], "caution": "Some of these results are doubtful; see the notes after them.", "structure": {"origin_choice": 2, "cell": {"a": 10.285, "c": 9.262}, "sites": [["Pr", "2c", 0.25, 0.25, 0.1675], ["Pr", "8g", 0.0235, 0.1686, 0.5013], ["Pr", "8g", 0.0462, 0.6469, 0.1546], ["Sb", "2c", 0.25, 0.25, 0.814], ["Sb", "8g", 0.0531, 0.653, 0.7988], ["O", "2c", 0.25, 0.25, 0.4324], ["O", "8g", 0.025, 0.6289, 0.4094]], "relaxed_in": "r²SCAN+rVV10", "starting_structure": "a measured one from the Crystallography Open Database"}, "values": {"sites": {"Pr1": {"Vzz_1e21_V_per_m2": null}, "Pr2": {"Vzz_1e21_V_per_m2": null}, "Pr3": {"Vzz_1e21_V_per_m2": null}, "Sb1": {"Vzz_1e21_V_per_m2": -1.02, "asymmetry": 0.0, "Vzz_axis": "along c (along its bonds to O and Pr)", "isotope": "121Sb", "quadrupole_coupling_size_MHz": 13.3, "highest_NQR_line_MHz": 4.0}, "Sb2": {"Vzz_1e21_V_per_m2": 2.66, "asymmetry": 0.29, "Vzz_axis": "towards a neighbouring Pr", "isotope": "121Sb", "quadrupole_coupling_size_MHz": 35.0, "highest_NQR_line_MHz": 10.3}, "O1": {"Vzz_1e21_V_per_m2": -2.21, "asymmetry": 0.0, "isotope": "17O", "quadrupole_coupling_size_MHz": 1.37, "highest_NQR_line_MHz": 0.41}, "O2": {"Vzz_1e21_V_per_m2": 1.18, "asymmetry": 0.56, "isotope": "17O", "quadrupole_coupling_size_MHz": 0.729, "highest_NQR_line_MHz": 0.207}}}, "ground_state": {"method": "r²SCAN+rVV10", "program": "our DFT code", "energy_above_hull_meV_per_atom": 0, "magnetic_order_without_4f_moments": "none"}, "notes_on_the_results": {"notes": ["In 10²¹ V/m², Vzz comes out as −10.9 (asymmetry 0.00) at Pr1, −22.4 (asymmetry 0.61) at Pr2 and −11.4 (asymmetry 0.30) at Pr3. That isn't given as a value, since the 4f electrons are frozen as a round shell, which leaves out their own gradient.", "At Sb1, a coarser mesh of k-points changes the gradient by 18%.", "At Sb2, a coarser mesh of k-points changes the gradient by 8%.", "By Löwdin's projections, Sb1's p orbital along the axis of Vzz holds 1.36 electrons, and the two across it 1.32 each on average; Sb2's p orbital along the axis of Vzz holds 1.32 electrons, and the two across it 1.35 each on average. These counts move charge from anions to cations, so they compare only between sites with like neighbours, and to about 0.03 electron. In our tests an imbalance of under 0.2 electron followed the gradient poorly.", "At O1 and O2, a coarser mesh of k-points may change the gradient by up to a quarter, or by 0.04 × 10²¹ V/m² where it is small."]}, "run_times": {"this_property": ["Our DFT code, r²SCAN+rVV10 single point with electric field gradients, 2 runs (38 atoms): 28 s (54 k-points) and 72 s (108 k-points) on 16 vCPUs.", "Our DFT code, r²SCAN+rVV10 single point (38 atoms, 96 k-points): 2.9 min on 16 vCPUs (Intel Xeon).", "Together these used 73 vCPU-minutes."]}}